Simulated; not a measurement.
{"formula": "NbRh2", "space_group": "Cmmm", "property": "surface energy and work function", "of": {"face": "(0 1 0)", "termination": "Rh, with Nb at 0.14 Å beneath it as cut"}, "method": {"name": "r²SCAN on a slab", "program": "dft", "known_error": "In our r²SCAN tests, work functions were 0.2 eV too low on average and up to 0.7 (37 faces of 16 crystals), and five elements' mean surface energies within 21% of measurement; compounds' are untested."}, "notes": ["The surface stress is rough: in our test on one face of a metal, it went from 0.8 to 1.9 N/m with the mesh and the thickness.", "The cut breaks 26.8 Nb–Rh (2.88 Å), 13.4 Nb–Nb (3.01 Å) and 13.4 Rh–Rh (2.79 Å) bonds per nm², for the two new faces together.", "The slab is bare and stoichiometric. A learned potential (PET-OMat) chose its cut and starting positions, from which r²SCAN relaxed it. A reconstruction may have been missed, and no other thickness was tried."], "structure": {"cell": {"a": 3.898, "b": 11.988, "c": 3.83}, "sites": [["Nb", "4i", 0, 0.3455, 0], ["Rh", "2a", 0, 0, 0], ["Rh", "2c", 0.5, 0, 0.5], ["Rh", "4j", 0, 0.1665, 0.5]], "relaxed_in": "r²SCAN", "starting_structure": "a calculated one from the Open Quantum Materials Database", "slab": {"atoms": 18, "thickness_A": 18.0, "surface_cell": {"a": 3.83, "b": 3.9, "gamma": 90.0}}}, "values": {"surface_energy_J_per_m2": 2.69, "work_function_eV": 4.74, "tensile_surface_stress_averaged_over_directions_N_per_m": 3.7, "outer_atoms_move_out_from_slab_middle_A": {"Rh": -0.08}}, "ground_state": {"method": "r²SCAN", "program": "dft", "energy_above_hull_meV_per_atom": 0, "magnetic_order": "none"}, "notes_on_the_results": {"notes": ["Another cut of this face gives 2.84 J/m²."]}, "run_times": {"this_property": ["The learned potential PET-OMat, first guess at the structure, which DFT may not use (6 atoms): 9 s on 4 vCPUs (AMD EPYC).", "The learned potential PET-OMat, screening and relaxations of candidate slabs, 3 runs (at most 112 atoms): from 22 s (1 face) to 1.9 min (13 faces) on 16 vCPUs (AMD EPYC), summing to 2.9 min.", "r²SCAN relaxation in a fixed cell, 5 runs (cell with vacuum): from 33 s (18 atoms, 100 k-points, 4 steps) to 1.9 min (24 atoms, 60 k-points, 5 steps) on 16 vCPUs (Intel Xeon), summing to 6.4 min.", "r²SCAN single point, 10 runs: from 15 s (12 atoms, 1,190 k-points) to 2.6 min (36 atoms, 100 k-points, cell with vacuum) on 16 vCPUs, summing to 7.7 min.", "Together these used 4.5 vCPU-hours.", "These runs were for 5 cuts of its faces together."]}}